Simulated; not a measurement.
{"formula": "ZnFeTi(PO4)3", "space_group": "R3c", "property": "effective masses", "method": {"name": "r²SCAN+U without spin–orbit coupling or phonons, as the bare bands' conductivity masses, averaged over each edge's carriers at 300 K", "program": "The DFT code and BoltzTraP2 26.3.1"}, "notes": ["A carrier's mass is the harmonic mean over directions.", "The distance to the next band is the least at one k-point, among the states within 0.1 eV of the edge.", "The moments are held in their order, which a real crystal may have lost at 300 K. Another order, even of nearly the same energy, can halve or double a heavy mass.", "Values are capped at 50 mₑ. A heavier mass is only rough, and the interpolation's noise can make it far too light.", "These masses can depend strongly on the U, and with the same U two codes differed by a quarter in one of our tests. Real carriers in such a crystal may hop as small polarons, which are left out.", "The remaining notes are on the crystal's structure and ground state.", "In our tests on oxides, the gap in r²SCAN with a U missed measured ones by 0.5 eV on average, and was about as often too wide as too narrow.", "r²SCAN+U can choose the wrong magnetic order, or give one to a crystal that really has none."], "caution": "Some of these results are doubtful; see the notes after them.", "structure": {"cell": {"a": 8.553, "c": 20.529}, "sites": [["Zn", "6a", 0, 0, -0.0002], ["Fe", "6a", 0, 0, 0.1417], ["Ti", "6a", 0, 0, 0.3533], ["P", "18b", 0.0386, 0.3708, 0.4131], ["O", "18b", 0.0029, 0.1912, 0.8076], ["O", "18b", 0.0179, 0.1811, 0.4222], ["O", "18b", 0.1437, 0.4635, 0.3527], ["O", "18b", 0.1664, 0.4828, 0.7396]], "relaxed_in": "r²SCAN+U (U = 2.5 eV on Fe and 1.4 eV on Ti)", "starting_structure": "a calculated one from the Materials Project"}, "values": {"electron_mass_mₑ": "over 50", "electron_masses_by_direction_mₑ": {"in the ab plane": "over 50", "along c": 38}, "electron_density_of_states_mass_mₑ": 15, "effective_density_of_conduction_states_at_300_K_per_cm3": 1.5e+21, "conduction_bottom_at": "Γ", "distance_to_the_next_conduction_band_of_its_spin_eV": 0.06, "hole_mass_mₑ": 3.0, "hole_masses_by_direction_mₑ": {"in the ab plane": 2.1, "along c": 14}, "hole_density_of_states_mass_mₑ": 3.3, "effective_density_of_valence_states_at_300_K_per_cm3": 1.5e+20, "valence_top_at": "Γ", "distance_to_the_next_valence_band_of_its_spin_eV": 0.01}, "ground_state": {"method": "r²SCAN+U", "program": "dft", "energy_above_hull_meV_per_atom": 9, "magnetic_order": "antiferromagnetic"}, "notes_on_the_results": {"notes": ["Electrons, whose edge lies at Γ: 73 mₑ in the ab plane and 37.6 along c, with a harmonic mean of 56. Their density-of-states mass, with all bands and valleys, is 15.0 mₑ. At the edge's own wavevector, the next band of its spin lies 0.12 eV higher. Among the states within 0.1 eV of the edge, that vertical distance falls to about 0.06 eV."], "on_the_method": {"known_error": "We have no test on magnets or on bands as narrow as its electrons', whose masses depend strongly on the functional and the U, and whose real carriers often hop as small polarons."}}, "run_times": {"this_property": ["r²SCAN+U single point with band energies, 5 runs (36 atoms, 108 k-points, spin-polarised): from 40 s (bands at 8 k-points) to 5.8 min (bands at 320 k-points) on 16 vCPUs (AMD EPYC), summing to 16 min.", "BoltzTraP2, band interpolation and Boltzmann transport (36 atoms, 30 bands, 156 irreducible k-points): 9 s on 4 vCPUs (AMD EPYC).", "Together these used 4.2 vCPU-hours."]}}